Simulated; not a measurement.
{"formula": "BaRuAgP", "space_group": "P4/nmm", "property": "Mössbauer parameters", "of": {"nucleus": "99Ru"}, "method": {"name": "r²SCAN", "program": "dft", "known_error": "In our tests its isomer shifts missed 11 measured ones by 0.06 mm/s on average, of a range of 1.9."}, "notes": ["The parameters are for atoms at rest. Velocities are for the γ ray of 89.4 keV. The coupling is eQVzz, for the excited level's tabulated quadrupole moment Q of +231 mb (Stone, IAEA, INDC(NDS)-0833, 2021).", "The isomer shift is against Ru metal, from the density at the nucleus by a straight line that is fitted to the measured shifts of 11 sites. Four of those are complex ions, which we calculated in salts of our own choice. We haven't compared this nucleus's calculated couplings with measured ones."], "structure": {"origin_choice": 2, "cell": {"a": 4.024, "c": 11.592}, "sites": [["Ba", "2c", 0.25, 0.25, 0.251], ["Ru", "2a", 0.75, 0.25, 0], ["Ag", "2b", 0.75, 0.25, 0.5], ["P", "2c", 0.25, 0.25, 0.9005]], "relaxed_in": "r²SCAN", "starting_structure": "a calculated one from the Alexandria database"}, "values": {"sites": {"Ru": {"isomer_shift_mm_per_s": -0.38, "quadrupole_coupling_mm_per_s": 0.46, "Vzz_1e21_V_per_m2": 5.98, "asymmetry": 0, "Vzz_axis": "along c"}}}, "ground_state": {"method": "r²SCAN", "program": "dft", "energy_above_hull_meV_per_atom": 51, "magnetic_order": "none"}, "notes_on_the_results": {"notes": ["By Löwdin's projections, Ru's d orbitals hold 7.50 electrons, and dxy + dx²−y² − (dxz + dyz)/2 − dz² is −0.26, with z along the axis of Vzz. These counts move charge from anions to cations, so they compare only between sites with like neighbours, and to about 0.03 electron. A positive imbalance makes Vzz more positive, but uneven p orbitals, which aren't counted, often outweigh it."]}, "run_times": {"this_property": ["r²SCAN single point with electric field gradients (8 atoms, 2,000 k-points): 12 s on 16 vCPUs (Intel Xeon).", "r²SCAN single point with electric field gradients (8 atoms, 968 k-points): 24 s on 4 vCPUs (AMD EPYC).", "r²SCAN single point (8 atoms, 432 k-points): 20 s on 4 vCPUs (AMD EPYC).", "Together these used 6.1 vCPU-minutes."]}}